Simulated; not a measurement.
{"formula": "C36H29N3O8", "space_group": "P1", "property": "spin–orbit splittings at the band edges", "method": {"name": "r²SCAN with spin–orbit coupling", "program": "dft", "known_error": "In our tests on 11 semiconductors with no atom heavier than tellurium, r²SCAN's split-off energies were typically 5% under the measured ones (in Carrier and Wei, arXiv:cond-mat/0403409), while its gaps are usually too narrow, and its spin splittings have had only one test against measurement (Sakano et al., arXiv:1205.3005)."}, "notes": ["The bands, and so the gap, were made self-consistent with spin–orbit coupling, with no atom moved.", "Coordinates of k are in the reciprocal axes of the conventional cell."], "caution": "The crystal's structure or ground state is in some doubt; see the notes after the results.", "values": {"r²SCAN_gap_without_the_coupling_eV": 1.58, "r²SCAN_gap_with_the_coupling_eV": 1.58, "valence_top_at": "zone-boundary point k = (0, 0.5, 0.5)", "conduction_bottom_at": "Γ", "valence_spin_splitting_meV": 0, "valence_spin_splitting_coefficient_α_eV_Å": "under 0.05", "conduction_spin_splitting_meV": 0, "conduction_spin_splitting_coefficient_α_eV_Å": "under 0.05"}, "structure": {"cell": {"a": 8.006, "b": 8.113, "c": 11.901, "alpha": 83.12, "beta": 82.37, "gamma": 68.6}, "sites": [["C", "1a", 0, 0, 0], ["C", "1a", 0.012, 0.2094, 0.3419], ["C", "1a", 0.0822, 0.2502, 0.4438], ["C", "1a", 0.0763, 0.1017, 0.9034], ["C", "1a", 0.0781, 0.7757, 0.1487], ["C", "1a", 0.1853, 0.0818, 0.5154], ["C", "1a", 0.1985, 0.8309, 0.8028], ["C", "1a", 0.3292, 0.5565, 0.7027], ["C", "1a", 0.3471, 0.7072, 0.7343], ["C", "1a", 0.358, 0.9666, 0.4541], ["C", "1a", 0.3734, 0.8041, 0.4176], ["C", "1a", 0.3885, 0.2481, 0.1899], ["C", "1a", 0.3818, 0.0195, 0.8045], ["C", "1a", 0.4319, 0.0887, 0.1323], ["C", "1a", 0.4716, 0.4351, 0.6405], ["C", "1a", 0.5059, 0.0217, 0.4336], ["C", "1a", 0.5082, 0.741, 0.7037], ["C", "1a", 0.5052, 0.5408, 0.9792], ["C", "1a", 0.5331, 0.6996, 0.3606], ["C", "1a", 0.529, 0.8935, 0.7356], ["C", "1a", 0.5604, 0.6776, 0.9996], ["C", "1a", 0.6314, 0.465, 0.6099], ["C", "1a", 0.6251, 0.3953, 0.9245], ["C", "1a", 0.6522, 0.6182, 0.6406], ["C", "1a", 0.6663, 0.9172, 0.3771], ["C", "1a", 0.6799, 0.7562, 0.3399], ["C", "1a", 0.6883, 0.9238, 0.7035], ["C", "1a", 0.7357, 0.6695, 0.9639], ["C", "1a", 0.7798, 0.3371, 0.5432], ["C", "1a", 0.8016, 0.3849, 0.8895], ["C", "1a", 0.8133, 0.6518, 0.6092], ["C", "1a", 0.8258, 0.3272, 0.1949], ["C", "1a", 0.8301, 0.8033, 0.6403], ["C", "1a", 0.8555, 0.5235, 0.9093], ["C", "1a", 0.9323, 0.2284, 0.8293], ["C", "1a", 0.9638, 0.5259, 0.5419], ["H", "1a", 0.0247, 0.6879, 0.1147], ["H", "1a", 0.0967, 0.0065, 0.5434], ["H", "1a", 0.1372, 0.179, 0.942], ["H", "1a", 0.1734, 0.3208, 0.4097], ["H", "1a", 0.1991, 0.6987, 0.1898], ["H", "1a", 0.216, 0.1268, 0.5909], ["H", "1a", 0.2041, 0.5335, 0.7273], ["H", "1a", 0.2597, 0.7593, 0.4334], ["H", "1a", 0.3513, 0.0118, 0.1749], ["H", "1a", 0.4041, 0.123, 0.0434], ["H", "1a", 0.3682, 0.5476, 0.0062], ["H", "1a", 0.4582, 0.3171, 0.6153], ["H", "1a", 0.4973, 0.1472, 0.4618], ["H", "1a", 0.4657, 0.7902, 0.0422], ["H", "1a", 0.5419, 0.5737, 0.3331], ["H", "1a", 0.575, 0.0102, 0.1347], ["H", "1a", 0.5819, 0.2891, 0.9082], ["H", "1a", 0.7015, 0.0419, 0.7286], ["H", "1a", 0.7268, 0.4542, 0.1691], ["H", "1a", 0.7808, 0.961, 0.3643], ["H", "1a", 0.7645, 0.2262, 0.2149], ["H", "1a", 0.8048, 0.6734, 0.2965], ["H", "1a", 0.7786, 0.7775, 0.9767], ["H", "1a", 0.8609, 0.1531, 0.7992], ["H", "1a", 0.9359, 0.2854, 0.128], ["H", "1a", 0.9543, 0.8273, 0.6143], ["H", "1a", 0.9913, 0.5197, 0.8806], ["H", "1a", 1.0045, 0.2759, 0.7555], ["H", "1a", 0.9771, 0.8612, 0.2073], ["O", "1a", 0.0644, 0.0657, 0.304], ["O", "1a", 0.0552, 0.8097, 0.8325], ["O", "1a", 0.1073, 0.5466, 0.5136], ["O", "1a", 0.1328, 0.883, 0.056], ["O", "1a", 0.391, 0.1548, 0.8343], ["O", "1a", 0.7708, 0.2011, 0.5146], ["O", "1a", 0.8416, 0.029, 0.0261], ["O", "1a", 0.8938, 0.3551, 0.2945], ["N", "1a", 0.2258, 0.9783, 0.8351], ["N", "1a", 0.3533, 0.3748, 0.2369], ["N", "1a", 0.936, 0.3763, 0.5124]], "relaxed_in": "r²SCAN+rVV10", "starting_structure": "a measured one from the Crystallography Open Database"}, "ground_state": {"method": "r²SCAN+rVV10", "program": "dft", "energy_above_hull_meV_per_atom": 200, "magnetic_order": "none"}, "notes_on_the_results": {"notes": ["Without the coupling, neither edge is a threefold level that lies clear of the other bands, so no split-off energy is given.", "Spins at the valence edge: the band's two branches lie within 1 meV of each other. Near the zone-boundary point k = (0, 0.5, 0.5) they have no splitting that is linear in k, or one with a coefficient under 0.05 eV Å.", "Spins at the conduction edge: the band's two branches lie within 1 meV of each other. Near Γ they have no splitting that is linear in k, or one with a coefficient under 0.05 eV Å.", "The remaining notes are on the crystal's structure and ground state.", "In our tests on crystals of molecules, so narrow a gap in r²SCAN+rVV10 was typically 25 to 40% narrower than HSE06's, which may itself be too narrow."]}, "run_times": {"this_property": ["r²SCAN single point, 2 runs (76 atoms): 37 s (18 k-points) and 94 s (60 k-points) on 16 vCPUs (Intel Xeon).", "r²SCAN single point with band energies, 2 runs (76 atoms, 18 k-points): 67 s (bands at 22 k-points) and 2.1 min (bands at 95 k-points) on 16 vCPUs (Intel Xeon).", "r²SCAN+SOC single point with band energies (76 atoms, 18 k-points, with a search for the band edges over many further k-points): 5.9 min on 16 vCPUs (Intel Xeon).", "Together these used 3.0 vCPU-hours."]}}